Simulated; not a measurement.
{"fragment": "Al(C2H5)2Cl", "formula": "AlC4H10Cl", "face": "γ-TiAl(110)", "about": "Part of a network of reactions for the thermal atomic layer deposition of TiAl on itself. The slab was cut from the crystal at rev-vdW-DF2's lattice (a = 2.808, c = 4.064 Å), and is 8.4 Å thick, with its lowest 57% of atoms held and Al outermost. Its indices are those of the usual four-atom cell, whose a is √2 times that one. In rev-vdW-DF2 it had the lowest surface energy, by only 1 to 3%, of 8 endings of 5 low-index faces that aren't polar, each in its smallest cell, at chemical potentials midway between those of the film's equilibria with its two neighbouring solids. In rev-vdW-DF2's tests of this slab with Cl, CO and an adatom, a finer k-mesh than the energies' moved an energy of adsorption by up to 0.02 eV (1.3%), a wider cell (where the site was the same) by 0.02 eV (1.4%), and more held layers by 0.09 eV (6.0%), where the percentages are of those energies' mean size. The film is taken to be this form of the crystal, though it may grow in another, or be amorphous. The clean slab has no moment in rev-vdW-DF2, but r²SCAN+rVV10 has a magnetic state that is 5 meV an atom lower, which isn't used.", "method": "Plane-wave PAW DFT. rev-vdW-DF2 made the structures and vibrations, from starts that learned potentials proposed, and r²SCAN+rVV10, optB88-vdW and RPBE are single points on those structures. optB88-vdW is close kin to rev-vdW-DF2, so their agreement shows little, and RPBE has no dispersion, so it binds large fragments too weakly. A star marks what is adsorbed. Each fragment is alone in its cell on a clean face, where a film that grows is crowded and rough. Energies are electronic, with no zero-point energy unless they say so. The slab is Al48Ti36, with its lowest 48 atoms held, in a cell of 1.37 nm² by 27.5 Å, with a dipole correction. Its k-mesh is 2×2 shifted for structures and 3×3 for energies, which are extrapolated from a Gaussian smearing of 0.2 eV. Each energy had a search for lower electronic states. rev-vdW-DF2's also tested for a magnet, and the other methods have spin only where it found one. Free molecules and solids were relaxed in rev-vdW-DF2 too, in cells and meshes of their own, and each method has one cutoff for them and the slab. Atoms count as bonded within 1.22 times the sum of their covalent radii plus 0.1 Å, and hollows of different stacking aren't told apart. Wavenumbers are with the slab held still, so by the reduced mass the stretch of a bond to one of its atoms is too low, by up to about half where that atom is much the lighter.", "search": "The learned potential PET-MAD relaxed 112 starts, which were made by docking it at random sites. It then tried 96 changes to the lowest. Another learned potential relaxed 144 more starts. DFT relaxed 5 of the proposed structures.", "known_errors": ["Against 9 binding energies of H, O and small molecules on Ru, Rh and Ir, derived from measurements, the mean absolute error was 0.33 eV (29% of the mean size) in rev-vdW-DF2, 0.49 (43%) in r²SCAN+rVV10, 0.33 (29%) in optB88-vdW and 0.29 (25%) in RPBE. In rev-vdW-DF2, all of them were too strong. RPBE's error is mostly that of NH₃ and two alkanes, which it binds too weakly or not at all. In rev-vdW-DF2, 7 differences between them of over 0.2 eV (0.61 on average) were 25% off, and 100% had the right sign. So rev-vdW-DF2 missed our pass mark (0.2 eV and 25%, with differences under 50% off and 85% right in sign). Trends between faces are barely tested. No measured case had a halogen, a precursor or a large ligand, or was on Mo or a compound.", "In all 26 whole reactions that were checked against tabulated enthalpies (of metal halides, carbonyls and RuO₄), all four methods put the way from the gaseous precursor to the film too far uphill, by a mean 1.6 to 1.9 eV a molecule (47% to 57% of the mean size). Their spread doesn't show this error, and how it's shared among the steps is unknown.", "A random 75 early fragments were searched again, about three times as hard and from another seed. In rev-vdW-DF2 that found a state over 0.1 eV lower (3% of a mean formation energy) in 6 of them, by at most 0.8 eV. The larger ones among them had had about 50 to 65 starts on PET-MAD, where later ones have 112."], "adsorption_energy_eV": {"reaction": "Al(C2H5)2Cl(g) → Al(C2H5)2Cl*", "rev-vdW-DF2": -1.5, "r²SCAN+rVV10": -1.67, "optB88-vdW": -1.49, "RPBE": -0.45, "range": "1.22 eV, 95% of their mean size (0.18 eV without RPBE)", "signs": "agree"}, "formation_energy_eV": {"reaction": "Al(solid) + 4 CH4(g) + HCl(g) → Al(C2H5)2Cl* + 3.5 H2(g)", "rev-vdW-DF2": 0.23, "r²SCAN+rVV10": 0.34, "optB88-vdW": 0.01, "RPBE": 1.69, "range": "1.68 eV, 296% of their mean size (0.33 eV without RPBE)", "signs": "too near zero to tell"}, "desorption": {"about": "Whole, by detailed balance with an ideal gas, assuming that every collision sticks with no barrier, on 15 sites a nm². It may react sooner. The adsorbate's atoms vibrate harmonically on a rigid slab, with imaginary modes and those under 50 cm⁻¹ raised to that, which understates the entropy of what is loosely bound.", "°C": [200, 300, 400], "rev-vdW-DF2_zero_point_change_on_adsorbing_eV": -0.0, "free_energy_of_adsorption_at_10_Pa_eV": {"rev-vdW-DF2": [-0.11, 0.17, 0.45], "r²SCAN+rVV10": [-0.28, 0.0, 0.28], "optB88-vdW": [-0.1, 0.18, 0.46]}, "log10_rate_constant_per_s": {"rev-vdW-DF2": [2.7, 5.4, 7.2], "r²SCAN+rVV10": [0.9, 3.8, 5.9], "optB88-vdW": [2.8, 5.4, 7.2], "range": [1.9, 1.6, 1.3]}, "unbound_at_this_structure_or_too_weakly_bound_for_a_rate_in": ["RPBE"]}, "in_rev-vdW-DF2": {"bonded": "Al to 4 Al and 1 Ti; C to 1 Al; Cl to 1 Al", "bonds_to_the_slab_Å": {"Al1–Al(s)": [2.65, 2.92, 2.95, 3.13], "Al1–Ti(s)": [2.79], "C2–Al(s)": [2.14], "Cl16–Al(s)": [2.37]}, "own_bonds_Å": {"Al1–C2": 2.35, "C2–C5": 1.53, "Al1–C9": 2.0, "C9–C12": 1.53, "Al1–Cl16": 2.41}, "bader_charge_e": -1.09, "bader_charges_e": {"Al1": 1.32, "C2": -0.81, "C5": 0.02, "C9": -0.63, "C12": 0.03, "Cl16": -0.88}, "work_function_eV": {"clean": 4.29, "with_it": 4.35}, "d_band_centre_of_the_bonded_atoms_when_clean_eV": 1.13, "largest_move_of_a_slab_atom_Å": 0.27, "wavenumbers_cm-1": "48 59 62 82 96 118 128 147 165 182 184 197 226 238 280 326 379 505 552 577 870 891 931 936 977 991 1162 1164 1192 1204 1359 1359 1374 1382 1431 1439 1446 1455 2872 2873 2903 2906 2917 2927 2977 2980 2984 2997", "poses_and_their_eV_above_it_on_the_structures_mesh": [["Al to 4 Al and 1 Ti; C to 1 Al; Cl to 1 Al", 0.0], ["Al to 3 Al and 1 Ti; C to 1 Al; Cl to 1 Al", 0.06]], "structure_Å": "Al1 0.00 0.00 1.54; C2 1.79 -1.26 2.40; H3 2.03 -2.34 2.42; H4 0.92 -1.24 3.09; C5 2.94 -0.45 3.01; H6 3.10 -0.70 4.07; H7 3.88 -0.63 2.47; H8 2.75 0.64 2.96; C9 0.01 1.44 2.93; H10 -0.87 2.06 2.68; H11 0.87 2.12 2.73; C12 -0.03 1.04 4.40; H13 -0.90 0.40 4.62; H14 0.87 0.47 4.70; H15 -0.09 1.91 5.07; Cl16 -1.78 -1.33 2.48; Ti(s) -0.15 0.14 -1.24; Al(s) -2.21 1.56 -0.03; Al(s) 1.92 1.58 -0.05; Al(s) 1.94 -1.27 0.26; Al(s) -2.24 -1.26 0.15"}, "doubts": ["Some of these results are doubtful; see the notes after them."], "notes_on_the_results": {"doubts": ["In DFT 2 of its 5 starts didn't stay whole, and the lowest of those became Al(C2H5)Cl* + C2H5*, so this minimum may be a high and short-lived one, whose energy is no guide to how strongly the face binds it."]}, "run_times": ["a search for a fragment's poses with the learned potential PET-MAD (100 atoms): 990 s on 16 vCPUs (Intel Xeon).", "relaxations with a learned potential, and not DFT (100 atoms): 54 s on one shared H100.", "rev-vdW-DF2 relaxation of a slab, 6 runs (84 to 100 atoms): 24 to 756 s each on 16 vCPUs (AMD EPYC, Intel Xeon).", "rev-vdW-DF2 single point on a slab, with a search for lower electronic states, 4 runs (84 to 100 atoms): 22 to 709 s each on 16 vCPUs (AMD EPYC).", "r²SCAN+rVV10 single point on a slab, with a search for lower electronic states, 2 runs (84 to 100 atoms): 122 to 163 s each on 16 vCPUs (AMD EPYC).", "optB88-vdW single point on a slab, with a search for lower electronic states, 2 runs (84 to 100 atoms): 37 to 76 s each on 16 vCPUs (AMD EPYC).", "RPBE single point on a slab, with a search for lower electronic states, 2 runs (84 to 100 atoms): 27 to 47 s each on 16 vCPUs (AMD EPYC).", "rev-vdW-DF2 force constants of an adsorbate by finite differences in the DFT code, 3 runs (100 atoms): 454 to 1,184 s each on 16 vCPUs (AMD EPYC, Intel Xeon)."]}